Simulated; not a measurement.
{"formula": "NaPdPS4", "space_group": "I4/mcm", "property": "Seebeck coefficient against doping and temperature", "of": {"carriers": "electrons"}, "method": {"name": "Boltzmann equation at a constant relaxation time, on r²SCAN's bands with spin–orbit coupling", "program": "The DFT code and BoltzTraP2 26.3.1", "known_error": "In our only tests with gaps over 1 eV in r²SCAN, on three oxides and TiCoSb, whose gaps reach 2.2 eV, it fell short of all 14 measured coefficients, typically by a third."}, "notes": ["BoltzTraP2 interpolated the bands from 196 k-points that symmetry leaves distinct, and misses further points near the edges by about 1 meV.", "Each mass is that of one parabolic band with as many electrons and the same conductivity or Seebeck coefficient.", "The values without an axis are for grains of all orientations side by side.", "While one sign of carrier conducts, the coefficient depends on how the relaxation time changes with energy, and not on its length. The second set of values has scattering in proportion to the density of states, which in doped crystals missed measurements by more, nearly always falling short, and sometimes had the wrong sign.", "The highest power factor is sought among the dopings of 10¹⁷ to 10²¹ per cm³ that give the coefficient the carriers' own sign, and leave the Fermi level within 0.5 eV of the gap.", "Doping only moves the Fermi level in the static crystal's bands, which is crude at 10²¹ per cm³. Phonon drag and polarons are left out, and whether the crystal can be so doped or so heated isn't calculated.", "The remaining notes are on the crystal's structure and ground state.", "The gap in r²SCAN is typically 20 to 30% too narrow, by our tests."], "structure": {"cell": {"a": 7.35, "c": 12.362}, "sites": [["Na", "4a", 0, 0, 0.25], ["Pd", "4d", 0, 0.5, 0], ["P", "4b", 0, 0.5, 0.25], ["S", "16l", 0.1497, 0.6497, 0.1415]], "relaxed_in": "r²SCAN", "starting_structure": "a measured one from the Crystallography Open Database"}, "values": {"net_doping_per_cm3": [1e+18, 1e+19, 1e+20, 1e+21], "seebeck_coefficient_microvolt_per_K": {"300 K": [-542, -346, -168, -48], "600 K": [-643, -445, -253, -88], "900 K": [-692, -496, -300, -119]}, "seebeck_coefficient_with_scattering_by_density_of_states_microvolt_per_K": {"300 K": [-474, -279, -108, -34], "600 K": [-577, -380, -192, -58], "900 K": [-635, -439, -246, -82]}, "seebeck_coefficient_by_axis_microvolt_per_K": {"a": {"300 K": [-540, -344, -166, -47], "600 K": [-640, -443, -251, -89], "900 K": [-692, -496, -300, -124]}, "c": {"300 K": [-543, -347, -169, -49], "600 K": [-645, -447, -255, -88], "900 K": [-692, -496, -300, -116]}}, "conductivity_over_relaxation_time_1e18_per_ohm_m_s": {"300 K": [0.05, 0.49, 4.8, 38], "600 K": [0.044, 0.44, 4.3, 36], "900 K": [0.039, 0.39, 3.9, 33]}, "conductivity_over_relaxation_time_by_axis_1e18_per_ohm_m_s": {"a": {"300 K": [0.03, 0.3, 2.8, 22], "600 K": [0.026, 0.26, 2.5, 21], "900 K": [0.023, 0.23, 2.3, 19]}, "c": {"300 K": [0.089, 0.89, 8.6, 71], "600 K": [0.08, 0.8, 7.8, 67], "900 K": [0.072, 0.72, 7.1, 61]}}, "undoped_seebeck_coefficient_microvolt_per_K": {"900 K": -457}, "undoped_seebeck_coefficient_with_scattering_by_density_of_states_microvolt_per_K": {"900 K": -482}, "undoped_seebeck_coefficient_by_axis_microvolt_per_K": {"a": {"900 K": -387}, "c": {"900 K": -506}}, "undoped_conductivity_over_relaxation_time_1e18_per_ohm_m_s": {"900 K": 0.0027}, "undoped_conductivity_over_relaxation_time_by_axis_1e18_per_ohm_m_s": {"a": {"900 K": 0.0017}, "c": {"900 K": 0.0047}}, "undoped_carriers_of_each_sign_per_cm3": {"900 K": 5.1e+16}, "fermi_level_above_the_conduction_band_bottom_eV": {"300 K": [-0.1, -0.03, 0.04, 0.2], "600 K": [-0.25, -0.13, -0.01, 0.19], "900 K": [-0.44, -0.26, -0.07, 0.17]}, "conductivity_mass_in_electron_masses": {"300 K": [0.57, 0.57, 0.59, 0.74], "600 K": [0.64, 0.64, 0.66, 0.78], "900 K": [0.72, 0.72, 0.73, 0.85]}, "seebeck_mass_in_electron_masses": {"300 K": [1.5, 1.5, 1.6, 1.6], "600 K": [1.6, 1.6, 1.6, 1.6], "900 K": [1.6, 1.6, 1.6, 1.5]}, "highest_power_factor_over_relaxation_time_1e10_W_per_m_K2_s": {"300 K": 15, "600 K": 36, "900 K": 52}, "doping_at_that_power_factor_per_cm3": {"300 K": 2e+20, "600 K": 4e+20, "900 K": 5e+20}, "seebeck_coefficient_at_that_power_factor_microvolt_per_K": {"300 K": -115, "600 K": -152, "900 K": -167}, "gap_of_these_bands_eV": 1.35}, "ground_state": {"method": "r²SCAN", "program": "dft", "energy_above_hull_meV_per_atom": 0, "magnetic_order": "none"}, "notes_on_the_results": {"notes": ["The bands have a gap of 1.35 eV, against a gap of 1.35 eV without spin–orbit coupling.", "Within 0.3 eV of their bottom, the conduction bands have minima at the zone-boundary point k = (0.5, 0.5, 0) (2 valleys) and at Γ (one valley, 0.13 eV higher). Here k is in the reciprocal axes of the conventional cell. Valleys with a barrier of under 15 meV between them count as one.", "The undoped values hang on the gap, and the coefficient above all on the assumption that electrons and holes have the same relaxation time. At 900 K they hold only for a perfect crystal, since a real one's defects can outnumber so few carriers. At 300 and 600 K the gap is too wide for the sums to give them."]}, "run_times": {"this_property": ["r²SCAN+SOC single point with band energies, 3 runs (14 atoms, 3×3×3 k-mesh): from 11 s (bands at 18 k-points) to 34 s (bands at 122 k-points) on 16 vCPUs (AMD EPYC), summing to 68 s.", "BoltzTraP2, band interpolation and Boltzmann transport (14 atoms, 10 bands, 196 irreducible k-points): 3 s on 4 vCPUs (AMD EPYC).", "BoltzTraP2, band interpolation and search for valleys (14 atoms, 10 bands, 196 irreducible k-points): 2 s on 4 vCPUs (AMD EPYC).", "Together these used 18 vCPU-minutes."]}}